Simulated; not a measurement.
{"material": "amorphous Ga₀.₉Nb₀.₁O₁.₆ on GaN", "family": "amorphous insulators on GaN and silicon carbide", "design": {"channel": "GaN", "host": "Ga", "guest": "Nb", "share": 0.1, "nitrogen": 0}, "what": "band alignment of amorphous Ga₀.₉Nb₀.₁O₁.₆ on GaN(0001)", "method": "The line-up is the mean of 10 stacks in r²SCAN, and the insulator's edges are the median of 6 vibrating cells in dielectric-dependent PBE0. All were quenched with the learned potential PET-MAD. The channel's edges are HSE06's, with spin–orbit coupling. The code is our DFT code, but for the channel's lattice and spin–orbit shift and the permittivity, which are VASP's. The interfaces are abrupt, with no interlayer. A stack has a gap if r²SCAN gives it over 0.3 eV at its one k-point. The others are averaged in, and the barriers are unsound if they are the majority. The optical permittivity is from r²SCAN in VASP.", "check_against_measurements": {"summary": "Barriers for holes were compared with 18 photoemission values from three groups, mostly of simple oxides on GaN. A change of insulator within one group's values was 0.63 eV off, against 1.03 eV for predicting no change, but among the metal oxides alone it was hardly better than predicting no change. Barriers for electrons failed the same check (1.6 eV off, no better than no change), and oxynitrides, the interface's own dipole and the other properties are unchecked.", "properties": {"barrier for holes": {"bar": "missed, with an error in a change of 0.63 eV, where 0.5 was allowed and predicting no change gives 1.03", "least_change_taken_as_resolved": "0.65 eV"}}, "failed": {"barrier for electrons": "an error in a change of 1.63 eV, against a bar of 0.50 and 1.60 for predicting no change"}}, "known_limit": "Against 12 measured cases on GaN and SiC, ten of this method's conduction edges were within about 0.8 eV, as often high as low. MgO's was about 3 eV too low, and that of an oxide of Al and Ti 1.5 eV too high. So a change in the barrier for electrons between insulators was no better than predicting none.", "caveats": ["By our own rule, a cell is partly crystallised if its cations' strongest Bragg peak is over half a perfect crystal's. Glassy ones have 0.15 to 0.4 of it, and some lie between.", "The hybrid's gaps of these glasses can miss those of real films by about 2 eV either way. Silica's is 9.9 eV against a measured 8.9 (Afanas'ev and Stesmans, 2000), and MgO's barriers on GaN are 2.3 eV for holes and 0.1 for electrons, against a measured 1.2 and 2.8 (Supardan and colleagues, 2019)."], "against_photoemission": "This very pair wasn't compared. In the check's Ga₂O₃ on GaN, the insulator's conduction edge over the channel's valence edge is 0.38 eV below one group's measured value, and the barrier for holes is within 0.1 eV of one group's measured value. This design may miss by another amount.", "percent_of_stacks_with_a_gap": 100.0, "channel_gap_ev": 3.154, "values": {"electron_barrier_ev": 0.574, "hole_barrier_ev": 1.406, "insulator_gap_ev": 5.134, "density_g_cm3": 4.768, "optical_permittivity": 3.404}, "standard_errors_of_sampling": {"electron_barrier_ev": 0.102, "hole_barrier_ev": 0.103, "insulator_gap_ev": 0.051, "density_g_cm3": 0.035, "optical_permittivity": 0.038}, "partly_crystallised_but_counted_with_the_rest": {"stacks": "1 of 10", "cells_of_the_glass": "0 of 6"}, "definitions": "The barrier for holes is the channel's valence edge less the insulator's, and that for electrons is the insulator's conduction edge less the channel's. By our own rule, the glass's valence edge passes over one filled level for every 20 anions, which in oxides usually puts it 0.2 to 0.7 eV under the highest, and with nitrogen can put it further. Its conduction edge passes over up to as many empty levels that are spread over fewer than ten atoms.", "run_times": ["r²SCAN and HSE06 on the channel's crystal in our DFT code (4 atoms): 11 s on 16 vCPUs (Intel Xeon).", "melt, quench and vibrations of the glass with PET-MAD, 6 runs (120 atoms): 2,551 to 3,313 s each on 4 vCPUs (AMD EPYC).", "r²SCAN relaxation of the glass in our DFT code, 6 runs (120 atoms): 232 to 789 s each on 16 vCPUs (AMD EPYC, Intel Xeon).", "levels of the glass in our DFT code, once with HSE06 and twice with dielectric-dependent PBE0, 6 runs (120 atoms): 422 to 808 s each on 16 vCPUs (AMD EPYC, Intel Xeon).", "melt and quench of the insulator on the channel with PET-MAD, 10 runs (302 atoms): 739 to 1,854 s each on 16 vCPUs (AMD EPYC, Intel Xeon).", "r²SCAN relaxation of the stack in our DFT code, 10 runs (392 atoms): 300 to 1,055 s each on 16 vCPUs (AMD EPYC, Intel Xeon)."]}